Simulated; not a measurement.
{"formula": "Zr6WGa2", "space_group": "P-62m", "property": "electric field gradients and quadrupole couplings", "method": {"name": "r²SCAN", "program": "dft", "known_error": "In our tests on 74 crystals, 83 quadrupole couplings of various elements lay typically 10% from the measured ones, and within 25% four times in five, though small ones can be far off."}, "notes": ["The gradients are for atoms at rest. Vzz is the tensor's principal value of largest size. A coupling is the size of eQVzz/h, for the isotope's tabulated quadrupole moment Q (Stone, IAEA, INDC(NDS)-0833, 2021). A site's number counts its element's sites in the structure's order.", "Spin–orbit coupling is left out, which can move the gradients at and beside W. In our tests it moved some heavy elements' by next to nothing, and Bi's in Bi₂Se₃ by over half.", "We haven't compared a gradient at W with measurement, so the known error doesn't cover it."], "caution": "Some of these results are doubtful; see the notes after them.", "values": {"sites": {"Zr1": {"Vzz_1e21_V_per_m2": 1.95, "asymmetry": 0.2, "isotope": "91Zr", "quadrupole_coupling_size_MHz": 8.3, "highest_NQR_line_MHz": 2.47}, "Zr2": {"Vzz_1e21_V_per_m2": -1.08, "asymmetry": 0.84, "isotope": "91Zr", "quadrupole_coupling_size_MHz": 4.6, "highest_NQR_line_MHz": 1.25}, "W": {"Vzz_1e21_V_per_m2": 6.88, "asymmetry": 0.0}, "Ga": {"Vzz_1e21_V_per_m2": 4.29, "asymmetry": 0.0, "Vzz_axis": "along c", "isotope": "69Ga", "quadrupole_coupling_size_MHz": 17.8, "highest_NQR_line_MHz": 8.88}}}, "structure": {"cell": {"a": 7.546, "c": 3.812}, "sites": [["Zr", "3f", 0.403, 0, 0], ["Zr", "3g", 0.7426, 0, 0.5], ["W", "1a", 0, 0, 0], ["Ga", "2d", "1/3", "2/3", 0.5]], "relaxed_in": "r²SCAN", "starting_structure": "a calculated one from the Open Quantum Materials Database"}, "ground_state": {"method": "r²SCAN", "program": "dft", "energy_above_hull_meV_per_atom": 117, "magnetic_order": "none"}, "notes_on_the_results": {"notes": ["By Löwdin's projections, Ga's p orbital along the axis of Vzz holds 0.84 electrons, and the two across it 0.94 each on average. These counts move charge from anions to cations, so they compare only between sites with like neighbours, and to about 0.03 electron. In our tests an imbalance of under 0.2 electron followed the gradient poorly.", "At Zr1, Zr2 and W, a coarser mesh of k-points may change the gradient by up to a quarter, or by 0.04 × 10²¹ V/m² where it is small.", "Where the asymmetry is near 1, Vzz's sign and axis say little."]}, "run_times": {"this_property": ["r²SCAN single point with electric field gradients (9 atoms, 2,541 k-points): 27 s on 16 vCPUs (Intel Xeon).", "r²SCAN single point with electric field gradients (9 atoms, 1,377 k-points): 69 s on 4 vCPUs (Intel Xeon).", "r²SCAN single point (9 atoms, 637 k-points): 52 s on 4 vCPUs (Intel Xeon).", "Together these used 15 vCPU-minutes."]}}